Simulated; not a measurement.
{"material": "amorphous Dy₀.₆Al₀.₄O₁.₅ on 4H-SiC", "family": "amorphous insulators on GaN and silicon carbide", "design": {"channel": "4H-SiC", "host": "Dy", "guest": "Al", "share": 0.4, "nitrogen": 0}, "what": "one periodic stack of amorphous Dy₀.₆Al₀.₄O₁.₅ and 4H-SiC(0001), with two interfaces", "formula": "Al16Dy24C120H24O72Si120", "method": "Quenched from the melt with the learned potential PET-MAD, and partly relaxed in r²SCAN (our DFT code) with the channel's inner planes held. The barriers use this stack's line-up, HSE06 edges for the channel, and dielectric-dependent PBE0 edges for the vibrating glass. The channel is two mirrored halves, whose backs are capped with hydrogen and face each other across a gap.", "check_against_measurements": {"summary": "Barriers for holes were compared with 18 photoemission values from three groups, mostly of simple oxides on GaN. A change of insulator within one group's values was 0.63 eV off, against 1.03 eV for predicting no change, but among the metal oxides alone it was hardly better than predicting no change. Barriers for electrons failed the same check (1.6 eV off, no better than no change), and oxynitrides, the interface's own dipole and the other properties are unchecked.", "properties": {"barrier for holes": {"bar": "missed, with an error in a change of 0.63 eV, where 0.5 was allowed and predicting no change gives 1.03", "least_change_taken_as_resolved": "0.65 eV"}}, "failed": {"barrier for electrons": "an error in a change of 1.63 eV, against a bar of 0.50 and 1.60 for predicting no change"}}, "known_limit": "Against 12 measured cases on GaN and SiC, ten of this method's conduction edges were within about 0.8 eV, as often high as low. MgO's was about 3 eV too low, and that of an oxide of Al and Ti 1.5 eV too high. So a change in the barrier for electrons between insulators was no better than predicting none. Where our DFT code holds a lanthanide's 4f shell in the core, it uses pslibrary's PAW files with an added f projector. That projector was set by agreement with VASP, so a repeat in VASP isn't wholly independent.", "caveats": ["The learned potential treated Dy as Y. DFT has Dy with its 4f shell in the core, so the edges leave out any 4f levels.", "By our own rule, a cell is partly crystallised if its cations' strongest Bragg peak is over half a perfect crystal's. Glassy ones have 0.15 to 0.4 of it, and some lie between.", "The hybrid's gaps of these glasses can miss those of real films by about 2 eV either way. Silica's is 9.9 eV against a measured 8.9 (Afanas'ev and Stesmans, 2000), and MgO's barriers on GaN are 2.3 eV for holes and 0.1 for electrons, against a measured 1.2 and 2.8 (Supardan and colleagues, 2019)."], "quench_ps": 13.8, "partly_crystallised": false, "strongest_bragg_peak_of_the_cations": 0.309, "barriers_ev": {"electrons": 0.254, "holes": 2.871}, "r2scan_gap_at_one_k_point_ev": 2.515, "largest_force_left_ev_angstrom": 0.079, "structure_from_learned_potential": {"lattice_angstrom": [[9.228, 5.328, 0.0], [-9.228, 5.328, 0.0], [0.0, 0.0, 45.491]], "sites_fractional": [["Si", 0.9929, 0.4981, 0.6025], ["Si", 0.1656, 0.8344, 0.6027], ["Si", 0.9976, 0.9962, 0.6041], ["Si", 0.1655, 0.3335, 0.6022], ["Si", 0.3278, 0.6651, 0.6019], ["Si", 0.3377, 0.1646, 0.6008], ["Si", 0.5012, 0.4953, 0.602], ["Si", 0.6605, 0.8274, 0.6045], ["Si", 0.5014, 0.9977, 0.6036], ["Si", 0.6678, 0.3345, 0.5983], ["Si", 0.8299, 0.6657, 0.6034], ["Si", 0.8305, 0.1702, 0.6046], ["C", 0.1612, 0.6648, 0.5888], ["C", 0.3349, 0.9973, 0.5886], ["C", 0.1663, 0.1647, 0.5898], ["C", 0.3335, 0.499, 0.5892], ["C", 0.498, 0.8309, 0.5891], ["C", 0.4993, 0.3316, 0.5867], ["C", 0.6643, 0.6656, 0.589], ["C", 0.8299, 0.9997, 0.5916], ["C", 0.6658, 0.1643, 0.5884], ["C", 0.833, 0.5027, 0.5874], ["C", 0.9979, 0.8325, 0.589], ["C", 0.9976, 0.3323, 0.5892], ["Si", 0.1653, 0.6663, 0.5472], ["Si", 0.3338, 0.9992, 0.5471], ["Si", 0.1662, 0.166, 0.5475], ["Si", 0.3335, 0.5, 0.5472], ["Si", 0.4999, 0.833, 0.5474], ["Si", 0.4996, 0.3333, 0.546], ["Si", 0.6663, 0.6669, 0.5474], ["Si", 0.8325, 1.0, 0.5483], ["Si", 0.6666, 0.1654, 0.5469], ["Si", 0.834, 0.5014, 0.5465], ["Si", 0.9995, 0.8332, 0.5475], ["Si", 0.9991, 0.3328, 0.5473], ["C", 0.1667, 0.5, 0.5333], ["C", 0.3333, 0.8333, 0.5333], ["C", 0.1667, 1.0, 0.5333], ["C", 0.3333, 0.3333, 0.5333], ["C", 0.5, 0.6667, 0.5333], ["C", 0.5, 0.1667, 0.5333], ["C", 0.6667, 0.5, 0.5333], ["C", 0.8333, 0.8333, 0.5333], ["C", 0.6667, 1.0, 0.5333], ["C", 0.8333, 0.3333, 0.5333], ["C", 0.0, 0.6667, 0.5333], ["C", 0.0, 0.1667, 0.5333], ["Si", 0.1667, 0.5, 0.4917], ["Si", 0.3333, 0.8333, 0.4917], ["Si", 0.1667, 1.0, 0.4917], ["Si", 0.3333, 0.3333, 0.4917], ["Si", 0.5, 0.6667, 0.4917], ["Si", 0.5, 0.1667, 0.4917], ["Si", 0.6667, 0.5, 0.4917], ["Si", 0.8333, 0.8333, 0.4917], ["Si", 0.6667, 1.0, 0.4917], ["Si", 0.8333, 0.3333, 0.4917], ["Si", 0.0, 0.6667, 0.4917], ["Si", 0.0, 0.1667, 0.4917], ["C", 0.1667, 0.6667, 0.4778], ["C", 0.3333, 0.0, 0.4778], ["C", 0.1667, 0.1667, 0.4778], ["C", 0.3333, 0.5, 0.4778], ["C", 0.5, 0.8333, 0.4778], ["C", 0.5, 0.3333, 0.4778], ["C", 0.6667, 0.6667, 0.4778], ["C", 0.8333, 0.0, 0.4778], ["C", 0.6667, 0.1667, 0.4778], ["C", 0.8333, 0.5, 0.4778], ["C", 0.0, 0.8333, 0.4778], ["C", 0.0, 0.3333, 0.4778], ["Si", 0.1667, 0.6667, 0.4364], ["Si", 0.3333, 0.0, 0.4364], ["Si", 0.1667, 0.1667, 0.4364], ["Si", 0.3333, 0.5, 0.4364], ["Si", 0.5, 0.8333, 0.4364], ["Si", 0.5, 0.3333, 0.4364], ["Si", 0.6667, 0.6667, 0.4364], ["Si", 0.8333, 0.0, 0.4364], ["Si", 0.6667, 0.1667, 0.4364], ["Si", 0.8333, 0.5, 0.4364], ["Si", 0.0, 0.8333, 0.4364], ["Si", 0.0, 0.3333, 0.4364], ["C", 1.0, 0.5, 0.4226], ["C", 0.1667, 0.8333, 0.4226], ["C", 0.0, 0.0, 0.4226], ["C", 0.1667, 0.3333, 0.4226], ["C", 0.3333, 0.6667, 0.4226], ["C", 0.3333, 0.1667, 0.4226], ["C", 0.5, 0.5, 0.4226], ["C", 0.6667, 0.8333, 0.4226], ["C", 0.5, 1.0, 0.4226], ["C", 0.6667, 0.3333, 0.4226], ["C", 0.8333, 0.6667, 0.4226], ["C", 0.8333, 0.1667, 0.4226], ["Si", 1.0, 0.5, 0.381], ["Si", 0.1667, 0.8333, 0.381], ["Si", 0.0, 0.0, 0.381], ["Si", 0.1667, 0.3333, 0.381], ["Si", 0.3333, 0.6667, 0.381], ["Si", 0.3333, 0.1667, 0.381], ["Si", 0.5, 0.5, 0.381], ["Si", 0.6667, 0.8333, 0.381], ["Si", 0.5, 1.0, 0.381], ["Si", 0.6667, 0.3333, 0.381], ["Si", 0.8333, 0.6667, 0.381], ["Si", 0.8333, 0.1667, 0.381], ["C", 0.1667, 0.6667, 0.3672], ["C", 0.3333, 0.0, 0.3672], ["C", 0.1667, 0.1667, 0.3672], ["C", 0.3333, 0.5, 0.3672], ["C", 0.5, 0.8333, 0.3672], ["C", 0.5, 0.3333, 0.3672], ["C", 0.6667, 0.6667, 0.3672], ["C", 0.8333, 0.0, 0.3672], ["C", 0.6667, 0.1667, 0.3672], ["C", 0.8333, 0.5, 0.3672], ["C", 0.0, 0.8333, 0.3672], ["C", 0.0, 0.3333, 0.3672], ["H", 0.1667, 0.6667, 0.3436], ["H", 0.3333, 0.0, 0.3436], ["H", 0.1667, 0.1667, 0.3436], ["H", 0.3333, 0.5, 0.3436], ["H", 0.5, 0.8333, 0.3436], ["H", 0.5, 0.3333, 0.3436], ["H", 0.6667, 0.6667, 0.3436], ["H", 0.8333, 0.0, 0.3436], ["H", 0.6667, 0.1667, 0.3436], ["H", 0.8333, 0.5, 0.3436], ["H", 0.0, 0.8333, 0.3436], ["H", 0.0, 0.3333, 0.3436], ["Si", 0.0013, 0.5019, 0.9982], ["Si", 0.1654, 0.8362, 0.0015], ["Si", 0.9998, 0.0046, 0.0005], ["Si", 0.1705, 0.3399, 0.9985], ["Si", 0.3352, 0.6733, 0.9996], ["Si", 0.3335, 0.1682, 0.9994], ["Si", 0.5075, 0.5082, 0.9992], ["Si", 0.6728, 0.8363, 0.9993], ["Si", 0.4996, 0.0004, 0.9987], ["Si", 0.6707, 0.3367, 0.9987], ["Si", 0.8386, 0.6697, 0.0023], ["Si", 0.8339, 0.1674, 0.9998], ["C", 0.1665, 0.6685, 0.0133], ["C", 0.3349, 0.0029, 0.0136], ["C", 0.1697, 0.1722, 0.0131], ["C", 0.3378, 0.5056, 0.0125], ["C", 0.5037, 0.8367, 0.0129], ["C", 0.5013, 0.3364, 0.012], ["C", 0.6704, 0.6694, 0.0145], ["C", 0.8343, 0.0024, 0.0141], ["C", 0.6658, 0.1676, 0.0129], ["C", 0.8365, 0.5009, 0.0137], ["C", 0.0015, 0.8382, 0.0152], ["C", 0.0027, 0.3368, 0.0129], ["Si", 0.1663, 0.6664, 0.0551], ["Si", 0.3339, 0.0008, 0.0553], ["Si", 0.1673, 0.168, 0.055], ["Si", 0.3341, 0.5009, 0.0548], ["Si", 0.5009, 0.8342, 0.0549], ["Si", 0.5, 0.3338, 0.0547], ["Si", 0.6669, 0.667, 0.0556], ["Si", 0.8333, 0.0002, 0.0553], ["Si", 0.6662, 0.1666, 0.0548], ["Si", 0.834, 0.4995, 0.0553], ["Si", 0.0002, 0.8343, 0.056], ["Si", 0.0006, 0.3341, 0.0548], ["C", 0.1667, 0.5, 0.0691], ["C", 0.3333, 0.8333, 0.0691], ["C", 0.1667, 1.0, 0.0691], ["C", 0.3333, 0.3333, 0.0691], ["C", 0.5, 0.6667, 0.0691], ["C", 0.5, 0.1667, 0.0691], ["C", 0.6667, 0.5, 0.0691], ["C", 0.8333, 0.8333, 0.0691], ["C", 0.6667, 1.0, 0.0691], ["C", 0.8333, 0.3333, 0.0691], ["C", 0.0, 0.6667, 0.0691], ["C", 0.0, 0.1667, 0.0691], ["Si", 0.1667, 0.5, 0.1107], ["Si", 0.3333, 0.8333, 0.1107], ["Si", 0.1667, 1.0, 0.1107], ["Si", 0.3333, 0.3333, 0.1107], ["Si", 0.5, 0.6667, 0.1107], ["Si", 0.5, 0.1667, 0.1107], ["Si", 0.6667, 0.5, 0.1107], ["Si", 0.8333, 0.8333, 0.1107], ["Si", 0.6667, 1.0, 0.1107], ["Si", 0.8333, 0.3333, 0.1107], ["Si", 0.0, 0.6667, 0.1107], ["Si", 0.0, 0.1667, 0.1107], ["C", 0.1667, 0.6667, 0.1246], ["C", 0.3333, 0.0, 0.1246], ["C", 0.1667, 0.1667, 0.1246], ["C", 0.3333, 0.5, 0.1246], ["C", 0.5, 0.8333, 0.1246], ["C", 0.5, 0.3333, 0.1246], ["C", 0.6667, 0.6667, 0.1246], ["C", 0.8333, 0.0, 0.1246], ["C", 0.6667, 0.1667, 0.1246], ["C", 0.8333, 0.5, 0.1246], ["C", 0.0, 0.8333, 0.1246], ["C", 0.0, 0.3333, 0.1246], ["Si", 0.1667, 0.6667, 0.1661], ["Si", 0.3333, 0.0, 0.1661], ["Si", 0.1667, 0.1667, 0.1661], ["Si", 0.3333, 0.5, 0.1661], ["Si", 0.5, 0.8333, 0.1661], ["Si", 0.5, 0.3333, 0.1661], ["Si", 0.6667, 0.6667, 0.1661], ["Si", 0.8333, 0.0, 0.1661], ["Si", 0.6667, 0.1667, 0.1661], ["Si", 0.8333, 0.5, 0.1661], ["Si", 0.0, 0.8333, 0.1661], ["Si", 0.0, 0.3333, 0.1661], ["C", 1.0, 0.5, 0.1798], ["C", 0.1667, 0.8333, 0.1798], ["C", 0.0, 0.0, 0.1798], ["C", 0.1667, 0.3333, 0.1798], ["C", 0.3333, 0.6667, 0.1798], ["C", 0.3333, 0.1667, 0.1798], ["C", 0.5, 0.5, 0.1798], ["C", 0.6667, 0.8333, 0.1798], ["C", 0.5, 1.0, 0.1798], ["C", 0.6667, 0.3333, 0.1798], ["C", 0.8333, 0.6667, 0.1798], ["C", 0.8333, 0.1667, 0.1798], ["Si", 1.0, 0.5, 0.2214], ["Si", 0.1667, 0.8333, 0.2214], ["Si", 0.0, 0.0, 0.2214], ["Si", 0.1667, 0.3333, 0.2214], ["Si", 0.3333, 0.6667, 0.2214], ["Si", 0.3333, 0.1667, 0.2214], ["Si", 0.5, 0.5, 0.2214], ["Si", 0.6667, 0.8333, 0.2214], ["Si", 0.5, 1.0, 0.2214], ["Si", 0.6667, 0.3333, 0.2214], ["Si", 0.8333, 0.6667, 0.2214], ["Si", 0.8333, 0.1667, 0.2214], ["C", 0.1667, 0.6667, 0.2353], ["C", 0.3333, 0.0, 0.2353], ["C", 0.1667, 0.1667, 0.2353], ["C", 0.3333, 0.5, 0.2353], ["C", 0.5, 0.8333, 0.2353], ["C", 0.5, 0.3333, 0.2353], ["C", 0.6667, 0.6667, 0.2353], ["C", 0.8333, 0.0, 0.2353], ["C", 0.6667, 0.1667, 0.2353], ["C", 0.8333, 0.5, 0.2353], ["C", 0.0, 0.8333, 0.2353], ["C", 0.0, 0.3333, 0.2353], ["H", 0.1667, 0.6667, 0.2588], ["H", 0.3333, 0.0, 0.2588], ["H", 0.1667, 0.1667, 0.2588], ["H", 0.3333, 0.5, 0.2588], ["H", 0.5, 0.8333, 0.2588], ["H", 0.5, 0.3333, 0.2588], ["H", 0.6667, 0.6667, 0.2588], ["H", 0.8333, 0.0, 0.2588], ["H", 0.6667, 0.1667, 0.2588], ["H", 0.8333, 0.5, 0.2588], ["H", 0.0, 0.8333, 0.2588], ["H", 0.0, 0.3333, 0.2588], ["O", 0.591, 0.5985, 0.8267], ["O", 0.3342, 0.8256, 0.8028], ["Dy", 0.3611, 0.5324, 0.9323], ["Dy", 0.9959, 0.5806, 0.7278], ["Al", 0.7188, 0.6051, 0.7342], ["O", 0.0235, 0.4035, 0.748], ["O", 0.2761, 0.1628, 0.7482], ["Dy", 0.1584, 0.5575, 0.7871], ["Dy", 0.7313, 0.3341, 0.7844], ["O", 0.4918, 0.7633, 0.9162], ["O", 0.8244, 0.6659, 0.639], ["O", 0.3211, 0.1492, 0.9617], ["Al", 0.7039, 0.6862, 0.9476], ["Al", 0.9845, 0.5592, 0.8565], ["O", 0.1725, 0.8456, 0.6386], ["Dy", 0.2816, 0.9474, 0.771], ["O", 0.0932, 0.2427, 0.7049], ["Dy", 0.9794, 0.3117, 0.935], ["O", 0.6208, 0.894, 0.7562], ["Al", 0.15, 0.9966, 0.949], ["O", 0.5294, 0.533, 0.9623], ["O", 0.1611, 0.6092, 0.8429], ["O", 0.6382, 0.3411, 0.881], ["O", 0.4996, 0.9286, 0.7051], ["O", 0.3446, 0.1524, 0.8957], ["Dy", 0.8912, 0.7392, 0.8031], ["O", 0.6477, 0.8167, 0.6411], ["O", 0.8118, 0.896, 0.8105], ["O", 0.7706, 0.6806, 0.9126], ["O", 0.8524, 0.6525, 0.7074], ["O", 0.2266, 0.7623, 0.9137], ["Al", 0.3192, 0.7947, 0.8408], ["O", 0.7779, 0.1214, 0.7181], ["O", 0.0002, 0.5038, 0.9614], ["O", 0.969, 0.4792, 0.6386], ["O", 0.9436, 0.4913, 0.894], ["Al", 0.2664, 0.9352, 0.8962], ["O", 0.111, 0.9226, 0.914], ["O", 0.3661, 0.6293, 0.6902], ["Al", 0.1165, 0.1101, 0.7275], ["O", 0.9555, 0.0456, 0.7486], ["O", 0.6372, 0.2936, 0.6842], ["O", 0.4684, 0.4591, 0.9011], ["O", 0.3608, 0.1735, 0.6368], ["O", 0.4883, 0.8104, 0.8499], ["O", 0.1155, 0.9982, 0.6988], ["Dy", 0.5786, 0.7874, 0.8072], ["O", 0.1631, 0.337, 0.6385], ["Dy", 0.1841, 0.1735, 0.6652], ["Dy", 0.1265, 0.3613, 0.8524], ["O", 0.1685, 0.3569, 0.8056], ["O", 0.6859, 0.8257, 0.9638], ["Dy", 0.6675, 0.5641, 0.8732], ["O", 0.3337, 0.6847, 0.9635], ["O", 0.1201, 0.6848, 0.6879], ["O", 0.5414, 0.5482, 0.7228], ["O", 0.9498, 0.1509, 0.8437], ["O", 0.8357, 0.1654, 0.9645], ["O", 0.6528, 0.124, 0.8518], ["O", 0.1789, 0.3573, 0.9622], ["Al", 0.3178, 0.3, 0.8888], ["O", 0.3181, 0.305, 0.8497], ["O", 0.5304, 0.2872, 0.8093], ["Dy", 0.561, 0.624, 0.6756], ["O", 0.6719, 0.3411, 0.634], ["O", 0.6995, 0.4401, 0.7473], ["Dy", 0.4944, 0.2883, 0.7242], ["Al", 0.9544, 0.272, 0.7201], ["Dy", 0.9886, 0.7949, 0.6711], ["Al", 0.7875, 0.3146, 0.8804], ["Dy", 0.4272, 0.6953, 0.7355], ["O", 0.4591, 0.9965, 0.907], ["O", 0.1545, 0.8443, 0.9655], ["Al", 0.5188, 0.3131, 0.6565], ["O", 0.18, 0.3427, 0.8997], ["O", 0.0108, 0.0099, 0.9647], ["Al", 0.6078, 0.033, 0.7355], ["O", 0.818, 0.1862, 0.6418], ["O", 0.6693, 0.3372, 0.9631], ["Dy", 0.1484, 0.491, 0.6689], ["O", 0.8864, 0.6429, 0.8479], ["O", 0.8422, 0.6717, 0.9662], ["O", 0.7186, 0.8383, 0.7027], ["O", 0.5297, 0.1218, 0.7533], ["Dy", 0.9982, 0.0946, 0.7974], ["O", 0.31, 0.6623, 0.6375], ["O", 0.5111, 0.4747, 0.6378], ["Dy", 0.5194, 0.1967, 0.9324], ["Dy", 0.4653, 0.1683, 0.8511], ["Dy", 0.9951, 0.6752, 0.93], ["Al", 0.8125, 0.182, 0.8318], ["Dy", 0.3325, 0.8318, 0.6695], ["O", 0.0037, 0.9934, 0.6402], ["Dy", 0.693, 0.996, 0.6727], ["O", 0.7907, 0.1879, 0.9038], ["O", 0.7763, 0.746, 0.7593], ["O", 0.8075, 0.1809, 0.7942], ["Dy", 0.4096, 0.4138, 0.8059], ["O", 0.2246, 0.7239, 0.7488], ["O", 0.8922, 0.3691, 0.8449], ["Al", 0.7808, 0.896, 0.7398], ["O", 0.5102, 0.9905, 0.6398], ["O", 0.0949, 0.9373, 0.7935], ["O", 0.291, 0.9276, 0.8576], ["O", 0.9422, 0.5651, 0.7851], ["Al", 0.3912, 0.8315, 0.9363], ["O", 0.3986, 0.5996, 0.7802], ["O", 0.4023, 0.3193, 0.6843], ["Al", 0.8034, 0.3434, 0.6611], ["O", 0.4818, 0.9898, 0.9622], ["O", 0.9313, 0.3823, 0.6923], ["Dy", 0.6177, 0.9499, 0.8883]]}, "structure_after_r2scan": {"lattice_angstrom": [[9.228, 5.328, 0.0], [-9.228, 5.328, 0.0], [0.0, 0.0, 45.491]], "sites_fractional": [["Si", 0.9927, 0.4966, 0.6025], ["Si", 0.1657, 0.8332, 0.6027], ["Si", 0.9973, 0.9946, 0.6043], ["Si", 0.1649, 0.3317, 0.6024], ["Si", 0.3272, 0.6632, 0.6019], ["Si", 0.3374, 0.1635, 0.6009], ["Si", 0.5006, 0.4938, 0.6022], ["Si", 0.6597, 0.8261, 0.6046], ["Si", 0.501, 0.9967, 0.6037], ["Si", 0.6673, 0.3335, 0.5986], ["Si", 0.8292, 0.6643, 0.6037], ["Si", 0.8301, 0.1689, 0.6046], ["C", 0.161, 0.6637, 0.5888], ["C", 0.3345, 0.9964, 0.5887], ["C", 0.166, 0.1636, 0.5899], ["C", 0.3331, 0.4976, 0.5893], ["C", 0.4974, 0.8296, 0.5892], ["C", 0.4992, 0.3306, 0.5868], ["C", 0.6639, 0.6645, 0.5893], ["C", 0.8296, 0.9984, 0.5919], ["C", 0.6655, 0.1637, 0.5885], ["C", 0.8325, 0.5013, 0.5876], ["C", 0.9976, 0.831, 0.5892], ["C", 0.9975, 0.3311, 0.5893], ["Si", 0.165, 0.666, 0.5473], ["Si", 0.3338, 0.999, 0.5471], ["Si", 0.1663, 0.1657, 0.5476], ["Si", 0.3336, 0.4997, 0.5473], ["Si", 0.4997, 0.8327, 0.5475], ["Si", 0.4997, 0.333, 0.5461], ["Si", 0.6661, 0.6665, 0.5475], ["Si", 0.8324, 0.9998, 0.5484], ["Si", 0.6664, 0.1653, 0.547], ["Si", 0.834, 0.5013, 0.5467], ["Si", 0.9994, 0.8327, 0.5476], ["Si", 0.9991, 0.3326, 0.5474], ["C", 0.1667, 0.5, 0.5333], ["C", 0.3333, 0.8333, 0.5333], ["C", 0.1667, 1.0, 0.5333], ["C", 0.3333, 0.3333, 0.5333], ["C", 0.5, 0.6667, 0.5333], ["C", 0.5, 0.1667, 0.5333], ["C", 0.6667, 0.5, 0.5333], ["C", 0.8333, 0.8333, 0.5333], ["C", 0.6667, 1.0, 0.5333], ["C", 0.8333, 0.3333, 0.5333], ["C", 0.0, 0.6667, 0.5333], ["C", 0.0, 0.1667, 0.5333], ["Si", 0.1667, 0.5, 0.4917], ["Si", 0.3333, 0.8333, 0.4917], ["Si", 0.1667, 1.0, 0.4917], ["Si", 0.3333, 0.3333, 0.4917], ["Si", 0.5, 0.6667, 0.4917], ["Si", 0.5, 0.1667, 0.4917], ["Si", 0.6667, 0.5, 0.4917], ["Si", 0.8333, 0.8333, 0.4917], ["Si", 0.6667, 1.0, 0.4917], ["Si", 0.8333, 0.3333, 0.4917], ["Si", 0.0, 0.6667, 0.4917], ["Si", 0.0, 0.1667, 0.4917], ["C", 0.1667, 0.6667, 0.4778], ["C", 0.3333, 0.0, 0.4778], ["C", 0.1667, 0.1667, 0.4778], ["C", 0.3333, 0.5, 0.4778], ["C", 0.5, 0.8333, 0.4778], ["C", 0.5, 0.3333, 0.4778], ["C", 0.6667, 0.6667, 0.4778], ["C", 0.8333, 0.0, 0.4778], ["C", 0.6667, 0.1667, 0.4778], ["C", 0.8333, 0.5, 0.4778], ["C", 0.0, 0.8333, 0.4778], ["C", 0.0, 0.3333, 0.4778], ["Si", 0.1667, 0.6667, 0.4364], ["Si", 0.3333, 0.0, 0.4364], ["Si", 0.1667, 0.1667, 0.4364], ["Si", 0.3333, 0.5, 0.4364], ["Si", 0.5, 0.8333, 0.4364], ["Si", 0.5, 0.3333, 0.4364], ["Si", 0.6667, 0.6667, 0.4364], ["Si", 0.8333, 0.0, 0.4364], ["Si", 0.6667, 0.1667, 0.4364], ["Si", 0.8333, 0.5, 0.4364], ["Si", 0.0, 0.8333, 0.4364], ["Si", 0.0, 0.3333, 0.4364], ["C", 1.0, 0.5, 0.4226], ["C", 0.1667, 0.8333, 0.4226], ["C", 0.0, 0.0, 0.4226], ["C", 0.1667, 0.3333, 0.4226], ["C", 0.3333, 0.6667, 0.4226], ["C", 0.3333, 0.1667, 0.4226], ["C", 0.5, 0.5, 0.4226], ["C", 0.6667, 0.8333, 0.4226], ["C", 0.5, 1.0, 0.4226], ["C", 0.6667, 0.3333, 0.4226], ["C", 0.8333, 0.6667, 0.4226], ["C", 0.8333, 0.1667, 0.4226], ["Si", 1.0, 0.5, 0.381], ["Si", 0.1667, 0.8333, 0.381], ["Si", 0.0, 0.0, 0.381], ["Si", 0.1667, 0.3333, 0.381], ["Si", 0.3333, 0.6667, 0.381], ["Si", 0.3333, 0.1667, 0.381], ["Si", 0.5, 0.5, 0.381], ["Si", 0.6667, 0.8333, 0.381], ["Si", 0.5, 1.0, 0.381], ["Si", 0.6667, 0.3333, 0.381], ["Si", 0.8333, 0.6667, 0.381], ["Si", 0.8333, 0.1667, 0.381], ["C", 0.1667, 0.6667, 0.3672], ["C", 0.3333, 0.0, 0.3672], ["C", 0.1667, 0.1667, 0.3672], ["C", 0.3333, 0.5, 0.3672], ["C", 0.5, 0.8333, 0.3672], ["C", 0.5, 0.3333, 0.3672], ["C", 0.6667, 0.6667, 0.3672], ["C", 0.8333, 0.0, 0.3672], ["C", 0.6667, 0.1667, 0.3672], ["C", 0.8333, 0.5, 0.3672], ["C", 0.0, 0.8333, 0.3672], ["C", 0.0, 0.3333, 0.3672], ["H", 0.1667, 0.6667, 0.3436], ["H", 0.3333, 0.0, 0.3436], ["H", 0.1667, 0.1667, 0.3436], ["H", 0.3333, 0.5, 0.3436], ["H", 0.5, 0.8333, 0.3436], ["H", 0.5, 0.3333, 0.3436], ["H", 0.6667, 0.6667, 0.3436], ["H", 0.8333, 0.0, 0.3436], ["H", 0.6667, 0.1667, 0.3436], ["H", 0.8333, 0.5, 0.3436], ["H", 0.0, 0.8333, 0.3436], ["H", 0.0, 0.3333, 0.3436], ["Si", 0.0006, 0.5016, 0.9985], ["Si", 0.1647, 0.8351, 0.0016], ["Si", 0.9995, 0.0035, 0.0005], ["Si", 0.1694, 0.3388, 0.9986], ["Si", 0.3348, 0.6724, 0.9997], ["Si", 0.3329, 0.1669, 0.9994], ["Si", 0.5066, 0.5071, 0.9994], ["Si", 0.6723, 0.8356, 0.9994], ["Si", 0.499, 0.9992, 0.9988], ["Si", 0.6699, 0.3356, 0.9988], ["Si", 0.8375, 0.6689, 0.0022], ["Si", 0.8334, 0.1666, 0.9999], ["C", 0.1665, 0.6681, 0.0133], ["C", 0.3343, 0.0019, 0.0136], ["C", 0.1692, 0.1714, 0.013], ["C", 0.337, 0.5047, 0.0124], ["C", 0.5033, 0.8359, 0.0129], ["C", 0.5006, 0.3355, 0.012], ["C", 0.6698, 0.6686, 0.0146], ["C", 0.8341, 0.0019, 0.0141], ["C", 0.6654, 0.1668, 0.0129], ["C", 0.8355, 0.5004, 0.0137], ["C", 0.0007, 0.837, 0.0151], ["C", 0.002, 0.3362, 0.013], ["Si", 0.1662, 0.6663, 0.0551], ["Si", 0.3337, 0.0005, 0.0552], ["Si", 0.1672, 0.1678, 0.0549], ["Si", 0.334, 0.5007, 0.0547], ["Si", 0.501, 0.8341, 0.0548], ["Si", 0.4997, 0.3335, 0.0547], ["Si", 0.6669, 0.6669, 0.0556], ["Si", 0.8332, 1.0, 0.0553], ["Si", 0.666, 0.1662, 0.0547], ["Si", 0.8338, 0.4994, 0.0552], ["Si", 0.9999, 0.834, 0.0559], ["Si", 0.0004, 0.334, 0.0548], ["C", 0.1667, 0.5, 0.0691], ["C", 0.3333, 0.8333, 0.0691], ["C", 0.1667, 1.0, 0.0691], ["C", 0.3333, 0.3333, 0.0691], ["C", 0.5, 0.6667, 0.0691], ["C", 0.5, 0.1667, 0.0691], ["C", 0.6667, 0.5, 0.0691], ["C", 0.8333, 0.8333, 0.0691], ["C", 0.6667, 1.0, 0.0691], ["C", 0.8333, 0.3333, 0.0691], ["C", 0.0, 0.6667, 0.0691], ["C", 0.0, 0.1667, 0.0691], ["Si", 0.1667, 0.5, 0.1107], ["Si", 0.3333, 0.8333, 0.1107], ["Si", 0.1667, 1.0, 0.1107], ["Si", 0.3333, 0.3333, 0.1107], ["Si", 0.5, 0.6667, 0.1107], ["Si", 0.5, 0.1667, 0.1107], ["Si", 0.6667, 0.5, 0.1107], ["Si", 0.8333, 0.8333, 0.1107], ["Si", 0.6667, 1.0, 0.1107], ["Si", 0.8333, 0.3333, 0.1107], ["Si", 0.0, 0.6667, 0.1107], ["Si", 0.0, 0.1667, 0.1107], ["C", 0.1667, 0.6667, 0.1246], ["C", 0.3333, 0.0, 0.1246], ["C", 0.1667, 0.1667, 0.1246], ["C", 0.3333, 0.5, 0.1246], ["C", 0.5, 0.8333, 0.1246], ["C", 0.5, 0.3333, 0.1246], ["C", 0.6667, 0.6667, 0.1246], ["C", 0.8333, 0.0, 0.1246], ["C", 0.6667, 0.1667, 0.1246], ["C", 0.8333, 0.5, 0.1246], ["C", 0.0, 0.8333, 0.1246], ["C", 0.0, 0.3333, 0.1246], ["Si", 0.1667, 0.6667, 0.1661], ["Si", 0.3333, 0.0, 0.1661], ["Si", 0.1667, 0.1667, 0.1661], ["Si", 0.3333, 0.5, 0.1661], ["Si", 0.5, 0.8333, 0.1661], ["Si", 0.5, 0.3333, 0.1661], ["Si", 0.6667, 0.6667, 0.1661], ["Si", 0.8333, 0.0, 0.1661], ["Si", 0.6667, 0.1667, 0.1661], ["Si", 0.8333, 0.5, 0.1661], ["Si", 0.0, 0.8333, 0.1661], ["Si", 0.0, 0.3333, 0.1661], ["C", 1.0, 0.5, 0.1798], ["C", 0.1667, 0.8333, 0.1798], ["C", 0.0, 0.0, 0.1798], ["C", 0.1667, 0.3333, 0.1798], ["C", 0.3333, 0.6667, 0.1798], ["C", 0.3333, 0.1667, 0.1798], ["C", 0.5, 0.5, 0.1798], ["C", 0.6667, 0.8333, 0.1798], ["C", 0.5, 1.0, 0.1798], ["C", 0.6667, 0.3333, 0.1798], ["C", 0.8333, 0.6667, 0.1798], ["C", 0.8333, 0.1667, 0.1798], ["Si", 1.0, 0.5, 0.2214], ["Si", 0.1667, 0.8333, 0.2214], ["Si", 0.0, 0.0, 0.2214], ["Si", 0.1667, 0.3333, 0.2214], ["Si", 0.3333, 0.6667, 0.2214], ["Si", 0.3333, 0.1667, 0.2214], ["Si", 0.5, 0.5, 0.2214], ["Si", 0.6667, 0.8333, 0.2214], ["Si", 0.5, 1.0, 0.2214], ["Si", 0.6667, 0.3333, 0.2214], ["Si", 0.8333, 0.6667, 0.2214], ["Si", 0.8333, 0.1667, 0.2214], ["C", 0.1667, 0.6667, 0.2353], ["C", 0.3333, 0.0, 0.2353], ["C", 0.1667, 0.1667, 0.2353], ["C", 0.3333, 0.5, 0.2353], ["C", 0.5, 0.8333, 0.2353], ["C", 0.5, 0.3333, 0.2353], ["C", 0.6667, 0.6667, 0.2353], ["C", 0.8333, 0.0, 0.2353], ["C", 0.6667, 0.1667, 0.2353], ["C", 0.8333, 0.5, 0.2353], ["C", 0.0, 0.8333, 0.2353], ["C", 0.0, 0.3333, 0.2353], ["H", 0.1667, 0.6667, 0.2588], ["H", 0.3333, 0.0, 0.2588], ["H", 0.1667, 0.1667, 0.2588], ["H", 0.3333, 0.5, 0.2588], ["H", 0.5, 0.8333, 0.2588], ["H", 0.5, 0.3333, 0.2588], ["H", 0.6667, 0.6667, 0.2588], ["H", 0.8333, 0.0, 0.2588], ["H", 0.6667, 0.1667, 0.2588], ["H", 0.8333, 0.5, 0.2588], ["H", 0.0, 0.8333, 0.2588], ["H", 0.0, 0.3333, 0.2588], ["O", 0.5894, 0.5994, 0.8272], ["O", 0.3279, 0.8179, 0.8026], ["Dy", 0.3591, 0.5279, 0.9326], ["Dy", 0.9969, 0.5773, 0.7272], ["Al", 0.7198, 0.6017, 0.7342], ["O", 0.0242, 0.4014, 0.7481], ["O", 0.2758, 0.1609, 0.7482], ["Dy", 0.1601, 0.5563, 0.7867], ["Dy", 0.7369, 0.3373, 0.7852], ["O", 0.4908, 0.7598, 0.9161], ["O", 0.8227, 0.6646, 0.6394], ["O", 0.3216, 0.1472, 0.9617], ["Al", 0.7018, 0.6852, 0.9476], ["Al", 0.9851, 0.5562, 0.857], ["O", 0.174, 0.8433, 0.6388], ["Dy", 0.2818, 0.9407, 0.77], ["O", 0.0939, 0.2416, 0.705], ["Dy", 0.9767, 0.313, 0.9353], ["O", 0.6226, 0.8913, 0.7562], ["Al", 0.1495, 0.9947, 0.949], ["O", 0.5276, 0.5319, 0.9624], ["O", 0.1627, 0.6065, 0.8435], ["O", 0.6366, 0.3378, 0.8813], ["O", 0.5, 0.9241, 0.7053], ["O", 0.3438, 0.1493, 0.8954], ["Dy", 0.8933, 0.7392, 0.8035], ["O", 0.6464, 0.8151, 0.6414], ["O", 0.8138, 0.8953, 0.8104], ["O", 0.7674, 0.6799, 0.9124], ["O", 0.8543, 0.6514, 0.7075], ["O", 0.2265, 0.7608, 0.9139], ["Al", 0.3191, 0.7929, 0.8408], ["O", 0.7777, 0.1206, 0.7183], ["O", 0.9995, 0.504, 0.9617], ["O", 0.9699, 0.4777, 0.6388], ["O", 0.9399, 0.4876, 0.8943], ["Al", 0.2661, 0.9333, 0.8961], ["O", 0.1107, 0.92, 0.914], ["O", 0.3682, 0.6262, 0.6898], ["Al", 0.1171, 0.1085, 0.7274], ["O", 0.9557, 0.0423, 0.7486], ["O", 0.6364, 0.2879, 0.6845], ["O", 0.469, 0.4552, 0.9015], ["O", 0.3601, 0.1715, 0.637], ["O", 0.4921, 0.8164, 0.8492], ["O", 0.1143, 0.9952, 0.6989], ["Dy", 0.5795, 0.7857, 0.8068], ["O", 0.1619, 0.3331, 0.6387], ["Dy", 0.184, 0.1703, 0.6651], ["Dy", 0.1275, 0.3605, 0.8524], ["O", 0.1714, 0.3561, 0.8058], ["O", 0.6851, 0.8245, 0.964], ["Dy", 0.6663, 0.5599, 0.8734], ["O", 0.3337, 0.6827, 0.9635], ["O", 0.1204, 0.681, 0.6877], ["O", 0.543, 0.5459, 0.7227], ["O", 0.9524, 0.1496, 0.8433], ["O", 0.836, 0.1649, 0.9646], ["O", 0.6575, 0.1281, 0.8527], ["O", 0.1765, 0.3561, 0.9623], ["Al", 0.3184, 0.2979, 0.8888], ["O", 0.322, 0.3062, 0.8497], ["O", 0.5373, 0.2916, 0.8099], ["Dy", 0.5663, 0.6246, 0.6752], ["O", 0.6717, 0.3405, 0.6345], ["O", 0.7005, 0.4368, 0.7474], ["Dy", 0.4949, 0.2845, 0.7246], ["Al", 0.9543, 0.2699, 0.7201], ["Dy", 0.9911, 0.7924, 0.6707], ["Al", 0.7841, 0.3079, 0.88], ["Dy", 0.4308, 0.693, 0.7349], ["O", 0.4595, 0.9939, 0.9067], ["O", 0.1531, 0.8423, 0.9655], ["Al", 0.5177, 0.309, 0.6568], ["O", 0.1809, 0.341, 0.8996], ["O", 0.0108, 0.0079, 0.9648], ["Al", 0.6079, 0.0298, 0.7356], ["O", 0.8177, 0.1847, 0.642], ["O", 0.6686, 0.3352, 0.9632], ["Dy", 0.1488, 0.4869, 0.6688], ["O", 0.8855, 0.6381, 0.8479], ["O", 0.84, 0.6704, 0.966], ["O", 0.7187, 0.8365, 0.7029], ["O", 0.5232, 0.1125, 0.7533], ["Dy", 0.0026, 0.0936, 0.7973], ["O", 0.3084, 0.6581, 0.6376], ["O", 0.5092, 0.4717, 0.6382], ["Dy", 0.519, 0.1938, 0.9326], ["Dy", 0.4662, 0.1675, 0.8515], ["Dy", 0.9941, 0.6736, 0.9304], ["Al", 0.8144, 0.1796, 0.8318], ["Dy", 0.3337, 0.8267, 0.669], ["O", 0.004, 0.9902, 0.6404], ["Dy", 0.6917, 0.9946, 0.6724], ["O", 0.7879, 0.1847, 0.9043], ["O", 0.7766, 0.7421, 0.7596], ["O", 0.8069, 0.1791, 0.7942], ["Dy", 0.4118, 0.4136, 0.8059], ["O", 0.2251, 0.7203, 0.7483], ["O", 0.8953, 0.3672, 0.8451], ["Al", 0.7818, 0.8923, 0.7399], ["O", 0.5106, 0.9894, 0.64], ["O", 0.0964, 0.9355, 0.7934], ["O", 0.2917, 0.9262, 0.8575], ["O", 0.9443, 0.5643, 0.7855], ["Al", 0.3912, 0.8287, 0.9364], ["O", 0.4007, 0.5985, 0.7801], ["O", 0.4017, 0.3124, 0.6849], ["Al", 0.8039, 0.341, 0.661], ["O", 0.4807, 0.9882, 0.9621], ["O", 0.9315, 0.381, 0.6924], ["Dy", 0.6193, 0.9487, 0.8886]]}, "definitions": "The barrier for holes is the channel's valence edge less the insulator's, and that for electrons is the insulator's conduction edge less the channel's. By our own rule, the glass's valence edge passes over one filled level for every 20 anions, which in oxides usually puts it 0.2 to 0.7 eV under the highest, and with nitrogen can put it further. Its conduction edge passes over up to as many empty levels that are spread over fewer than ten atoms.", "run_times": ["r²SCAN and HSE06 on the channel's crystal in our DFT code (8 atoms): 8 s on 16 vCPUs (Intel Xeon).", "melt, quench and vibrations of the glass with PET-MAD, 6 runs (105 atoms): 849 to 992 s each on 4 vCPUs (Intel Xeon).", "r²SCAN relaxation of the glass in our DFT code, 6 runs (105 atoms): 105 to 225 s each on 16 vCPUs (AMD EPYC).", "levels of the glass in our DFT code, once with HSE06 and twice with dielectric-dependent PBE0, 6 runs (105 atoms): 198 to 584 s each on 16 vCPUs (AMD EPYC, Intel Xeon).", "melt and quench of the insulator on the channel with PET-MAD, 10 runs (280 atoms): 1,098 to 1,620 s each on 16 vCPUs (AMD EPYC).", "r²SCAN relaxation of the stack in our DFT code, 10 runs (376 atoms): 215 to 518 s each on 16 vCPUs (Intel Xeon)."]}